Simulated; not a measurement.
{"formula": "Cr9Ru4", "space_group": "R-3m", "property": "electric field gradients and quadrupole couplings", "method": {"name": "r²SCAN", "program": "dft", "known_error": "In our tests on 74 crystals, none a known magnet or with a U, 83 quadrupole couplings lay typically 10% from the measured ones, but small ones can be far off, and in four salts with nearly degenerate d orbitals Fe's Mössbauer splittings were mostly 1.6 to 3 times too large."}, "notes": ["The gradients are for atoms at rest. Vzz is the tensor's principal value of largest size. A coupling is the size of eQVzz/h, for the isotope's tabulated quadrupole moment Q (Stone, IAEA, INDC(NDS)-0833, 2021). A site's number counts its element's sites in the structure's order.", "The remaining notes are on the crystal's structure and ground state.", "r²SCAN puts the magnetic metals Cr, Fe and Co too low in energy beside many of their compounds, so one that has been made can seem unstable, most of all where that element is among its competing phases.", "r²SCAN can give a metal moments that are too large, or that the real one lacks, and can choose the wrong order."], "caution": "Some of these results are doubtful; see the notes after them.", "values": {"sites": {"Cr1": {"Vzz_1e21_V_per_m2": -5.12, "asymmetry": 0.01, "Vzz_axis": "along c", "isotope": "53Cr", "quadrupole_coupling_size_MHz": 18.6, "highest_NQR_line_MHz": 9.28}, "Cr2": {"Vzz_1e21_V_per_m2": -1.58, "asymmetry": 0.59, "Vzz_axis": "towards a neighbouring Cr", "isotope": "53Cr", "quadrupole_coupling_size_MHz": 5.74, "highest_NQR_line_MHz": 3.03}, "Cr3": {"Vzz_1e21_V_per_m2": -2.8, "asymmetry": 0.01, "isotope": "53Cr", "quadrupole_coupling_size_MHz": 10.2, "highest_NQR_line_MHz": 5.08}, "Ru1": {"Vzz_1e21_V_per_m2": -7.15, "asymmetry": 0.22, "isotope": "101Ru", "quadrupole_coupling_size_MHz": 79.6, "highest_NQR_line_MHz": 23.6}, "Ru2": {"Vzz_1e21_V_per_m2": -0.44, "asymmetry": 0.91, "isotope": "101Ru", "quadrupole_coupling_size_MHz": 4.9, "highest_NQR_line_MHz": 1.31}}}, "structure": {"cell": {"a": 4.662, "c": 25.582}, "sites": [["Cr", "3a", 0, 0, 0], ["Cr", "6c", 0, 0, 0.4572], ["Cr", "18h", 0.1656, 0.8344, 0.7425], ["Ru", "6c", 0, 0, 0.1676], ["Ru", "6c", 0, 0, 0.3518]], "relaxed_in": "r²SCAN", "starting_structure": "a calculated one from the Open Quantum Materials Database"}, "ground_state": {"method": "r²SCAN", "program": "dft", "energy_above_hull_meV_per_atom": 278, "magnetic_order": "antiferromagnetic"}, "notes_on_the_results": {"notes": ["By Löwdin's projections, Cr1's d orbitals hold 5.20 electrons, and dxy + dx²−y² − (dxz + dyz)/2 − dz² is −0.27, with z along the axis of Vzz; Cr2's d orbitals hold 5.04 electrons, and dxy + dx²−y² − (dxz + dyz)/2 − dz² is −0.17, with z along the axis of Vzz; Cr3's d orbitals hold 5.22 electrons, and dxy + dx²−y² − (dxz + dyz)/2 − dz² is −0.20, with z along the axis of Vzz. These counts move charge from anions to cations, so they compare only between sites with like neighbours, and to about 0.03 electron. A positive imbalance makes Vzz more positive, but uneven p orbitals, which aren't counted, often outweigh it.", "At Ru1 and Ru2, a coarser mesh of k-points may change the gradient by up to a quarter, or by 0.04 × 10²¹ V/m² where it is small.", "The gradients are those of the magnetic state, whose order, uneven filling of the orbitals or slight distortion can give a site a gradient or an asymmetry that the structure's symmetry forbids. Where it makes a site's atoms differ, the largest is given. Vzz runs from −2.80 to −2.18 at Cr3. An NQR line leaves out the hyperfine field of that order, which would split it.", "Where the asymmetry is near 1, Vzz's sign and axis say little.", "The remaining notes are on the crystal's structure and ground state.", "In its magnetic order, a distortion shifts atoms by up to 0.02 Å, which is averaged out in the structure that is given."]}, "run_times": {"this_property": ["r²SCAN single point with electric field gradients, 2 runs (13 atoms, spin-polarised): 3.2 min (1,176 k-points) and 3.5 min (576 k-points) on 16 vCPUs.", "r²SCAN single point (13 atoms, 578 k-points, spin-polarised): 2.2 min on 16 vCPUs (AMD EPYC).", "Together these used 2.4 vCPU-hours."]}}